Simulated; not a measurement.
{"formula": "MgF2", "space_group": "I4_1/amd", "property": "infrared spectrum", "method": {"name": "r²SCAN, from the harmonic vibrations at Γ and the Born charges", "program": "dft", "known_error": "In our tests of r²SCAN on 200 measured infrared and Raman lines of 41 crystals, half of the frequencies were within 1.6% and nine in ten within 7%, soft ones worst, but no intensity was compared with a measurement."}, "notes": ["Only a few kinds of bond are examined in naming a mode's motion, so it may also stretch others.", "The lines are at their harmonic, transverse frequencies. Stability away from Γ wasn't calculated. Intensities are areas, averaged over directions and for a mole of the formula as it's written. A relative one has the largest as 100, and is null where symmetry forbids the line. Brackets give the direction of the field that is absorbed. Only the main shares of the kinetic energy are given.", "The remaining notes are on the crystal's structure and ground state.", "The gap of a halide in r²SCAN is typically 25 to 35% too narrow, by our tests."], "structure": {"origin_choice": 2, "cell": {"a": 3.879, "c": 9.546}, "sites": [["Mg", "4a", 0, 0.75, 0.125], ["F", "8e", 0, 0.25, 0.0861]], "relaxed_in": "r²SCAN", "starting_structure": "a calculated one from the Alexandria database"}, "values": {"infrared_active_lines": 3, "strongest_line_cm-1": 473, "its_intensity_km_per_mol": 406, "total_intensity_km_per_mol": 777, "highest_polar_longitudinal_frequency_cm-1": 632, "lines": [{"frequency_cm-1": 152, "symmetry": "Eg", "relative_intensity": null, "raman_active": true, "kinetic_energy": "F 95%"}, {"frequency_cm-1": 254, "symmetry": "Eu (⊥ c)", "relative_intensity": 27, "raman_active": false, "kinetic_energy": "F 79%, Mg 21%"}, {"frequency_cm-1": 261, "symmetry": "Eg", "relative_intensity": null, "raman_active": true, "kinetic_energy": "Mg 74%, F 26%"}, {"frequency_cm-1": 318, "symmetry": "B2u", "relative_intensity": null, "raman_active": false, "kinetic_energy": "F 100%"}, {"frequency_cm-1": 333, "symmetry": "A1g", "relative_intensity": null, "raman_active": true, "kinetic_energy": "F 100%"}, {"frequency_cm-1": 377, "symmetry": "A2u (∥ c)", "relative_intensity": 65, "raman_active": false, "kinetic_energy": "Mg 61%, F 39%", "motion": "stretches Mg–F"}, {"frequency_cm-1": 385, "symmetry": "B1g", "relative_intensity": null, "raman_active": true, "kinetic_energy": "F 90%"}, {"frequency_cm-1": 424, "symmetry": "B1g", "relative_intensity": null, "raman_active": true, "kinetic_energy": "Mg 90%", "motion": "stretches Mg–F"}, {"frequency_cm-1": 473, "symmetry": "Eu (⊥ c)", "relative_intensity": 100, "raman_active": false, "kinetic_energy": "F 60%, Mg 40%", "motion": "stretches Mg–F"}, {"frequency_cm-1": 531, "symmetry": "Eg", "relative_intensity": null, "raman_active": true, "kinetic_energy": "F 79%, Mg 21%", "motion": "stretches Mg–F"}]}, "ground_state": {"method": "r²SCAN", "program": "dft", "energy_above_hull_meV_per_atom": 41, "magnetic_order": "none"}, "notes_on_the_results": {"notes": ["By symmetry, the optical modes are A1g + 2B1g + 3Eg, seen in Raman spectra alone; A2u + 2Eu, seen in infrared spectra alone; and B2u, seen in neither.", "The Born charges, as means over directions and each element's atoms, are 1.97 for Mg and −0.98 for F.", "The remaining notes are on the crystal's structure and ground state.", "The crystal lies 41 meV per atom above another structure of this formula, one from the Materials Project in space group P4_2/mnm."]}, "run_times": {"this_property": ["r²SCAN DFPT Γ-point phonons, permittivity and Born charges with their ground state (6 atoms, 147 k-points, further k-points of its own for the field's response): 39 s on 4 vCPUs (Intel Xeon)."]}}